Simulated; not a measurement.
{"formula": "ScCoGe", "space_group": "P4/nmm", "property": "plasma frequency and Fermi velocity", "method": {"name": "r²SCAN", "program": "The DFT code and BoltzTraP2 26.3.1", "known_error": "In our tests on 28 metals, its plasma frequencies missed the measured ones by 13% in the median and were mostly too high, most of all in the magnets Fe and FeSn, at 1.7 and 2.6 times the measured."}, "notes": ["BoltzTraP2 interpolated the bands from 196 irreducible k-points. The sums over the Fermi surface are at 300 K, without spin–orbit coupling. The plasma frequency is Drude's, unscreened. All electrons are taken to have one mean free path λ, which isn't calculated. Correlations that make electrons heavier are left out.", "These are the figures of the magnetic order that is given, and can change much with that order.", "The remaining notes are on the crystal's structure and ground state.", "r²SCAN puts the magnetic metals Cr, Fe and Co too low in energy beside many of their compounds, so one that has been made can seem unstable, most of all where that element is among its competing phases.", "r²SCAN can give a metal moments that are too large, or that the real one lacks, and can choose the wrong order."], "caution": "The crystal's structure or ground state is in some doubt; see the notes after the results.", "structure": {"origin_choice": 2, "cell": {"a": 3.889, "c": 6.328}, "sites": [["Sc", "2c", 0.25, 0.25, 0.3074], ["Co", "2a", 0.75, 0.25, 0], ["Ge", "2c", 0.25, 0.25, 0.7721]], "relaxed_in": "r²SCAN", "starting_structure": "a calculated one from the Alexandria database"}, "values": {"plasma_frequency_eV": 2.7, "rms_fermi_velocity_1e5_m_per_s": 3.55, "resistivity_times_mean_free_path_1e-16_ohm_m2": 25.4, "lowest_plasma_frequency_eV": 2.55, "highest_plasma_frequency_eV": 2.97, "resistivity_times_mean_free_path_along_best_axis_1e-16_ohm_m2": 22.3, "resistivity_times_mean_free_path_along_worst_axis_1e-16_ohm_m2": 27.2}, "ground_state": {"method": "r²SCAN", "program": "dft", "energy_above_hull_meV_per_atom": 39, "magnetic_order": "antiferromagnetic"}, "notes_on_the_results": {"notes": ["The plasma frequency is 2.55 eV in the ab plane and 2.97 along c, with a root mean square of 2.70. On their own k-mesh, these sums have 0.35 states per eV and atom at the Fermi level.", "The resistivity times λ is 27.2 × 10⁻¹⁶ Ω m² in the ab plane and 22.3 along c, with a harmonic mean of 25.4.", "The remaining notes are on the crystal's structure and ground state.", "The crystal lies 39 meV per atom above another structure of this formula, one from the Materials Project in space group Pnma."]}, "run_times": {"this_property": ["r²SCAN single point with band energies (6 atoms, 968 k-points, bands at 84 k-points, spin-polarised): 44 s on 4 vCPUs (Intel Xeon).", "r²SCAN single point with band energies, 2 runs (6 atoms, 968 k-points, spin-polarised): 20 s (bands at 196 k-points) and 27 s (bands at 320 k-points) on 16 vCPUs (Intel Xeon).", "BoltzTraP2, band interpolation and Boltzmann transport, 2 runs (6 atoms, 10 bands): 4 s (196 irreducible k-points) and 5 s (84 irreducible k-points) on 4 vCPUs (AMD EPYC).", "Together these used 16 vCPU-minutes."]}}